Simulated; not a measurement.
{"material": "YPt₃ on 4H-SiC(000-1)", "family": "contacts to silicon carbide", "design": {"semiconductor": "4H-SiC", "face": "(000-1)", "contact": "YPt3"}, "name": "YPt₃ on 4H-SiC(000-1)", "semiconductor": "4H-SiC", "semiconductor_face": "(000-1)", "contact": "YPt3", "contact_structure": "relaxed from COD 1537937", "contact_space_group": "Pm-3m", "spin": "none, so any magnetic order is left out", "terminating_element": null, "segregated_element": null, "method": "Periodic cells of alternating semiconductor and contact, each with two interfaces and its own orientation of the contact, which takes the strain. The learned potential PET-MAD chose each cell's endings and arrangement. Our DFT code then relaxed all but the semiconductor's middle in r²SCAN (PAW, 480 eV). A barrier joins r²SCAN's Fermi level to the bulk's HSE06 band edges through the electrostatic potential in that middle, with spin–orbit coupling in the valence edge. It is the named face's, and the interface energy is the mean of that face's and the opposite one's. The interface energy is against the bulk semiconductor and the strained contact, whose strain energy is the learned potential's, at the chemical potentials given, which are in the middle of any range that is left free, and against the pure element for any added atoms. That with no reservoir has each cell at the potentials that favour it least, of those that the two crystals allow. A relaxation has settled once its forces are under 0.12 eV/Å and the next step promises under 0.03 eV, or once they are under 0.35 eV/Å and two steps have gained under 0.03 eV.", "check_against_measurements": {"summary": "This method failed its comparison with measurements on such contacts. Against 8 published barriers of cleanly laid or reacted contacts on bare 6H-SiC, it was 0.39 eV off (root mean square), and 0.18 eV too high on average. Seven more, on oxygen-covered 3C-SiC, were 0.71 eV too low. Over all 15, the difference between two contacts was 0.51 eV off, which is worse than the 0.41 eV of predicting none, and had the right sign in only 12 of 23 pairs that differ by 0.2 eV or more. Most compounds, and interface energies, are unchecked. The calculated gaps are 0.11 to 0.14 eV under the measured ones in Hara's thesis (Kyoto University). So these values are this method's, and aren't known to be a real contact's.", "properties": {}}, "notes": ["on this polar face the barrier is rough, as the potential's slope in the semiconductor's middle is followed in a straight line to the face", "every interface is clean and at 0 K; the search lets the outer 3 to 4 Å of each crystal mix, which for a reactive metal can take up most or all of the contact, as that may be only 11 Å thick", "the search is short and can miss the lowest arrangement, and the barriers have no image lowering or band bending", "the k-mesh is shifted to leave out the zone's centre, so states at a band's very edge aren't sampled; a negative barrier means that the Fermi level lies in the band, and its size is rough", "VASP supplied the band edges' small steps from the k-mesh to the true extrema, and the spin–orbit shift", "the search could add or remove outer atoms, so the element that meets the contact needn't be the one that usually ends this face"], "caution": "Some of these results are doubtful; see the notes after them.", "electron_barrier_eV": 1.18, "hole_barrier_eV": 1.96, "hse06_band_gap_eV": 3.14, "interface_energy_J_per_m2": 0.95, "interface_energy_with_no_reservoir_J_per_m2": 1.74, "values_are": "means over the cells", "cells_without_a_result": 0, "barrier_standard_error_eV": 0.27, "barrier_standard_error_is": "from the 0.27 eV by which such a contact's cells usually scatter", "chemical_potentials_against_the_elements_eV": {"Si": -0.36, "C": -0.36, "Y": -2.14, "Pt": -0.71}, "cells": [{"contact_face": "(111)", "contact_strains_percent": [6.2, 6.2], "area_angstrom2": 32.8, "formula": "C36Pt17Si41Y5", "electron_barrier_eV": 1.18, "hole_barrier_eV": 1.96, "interface_energy_J_per_m2": 0.95, "rough_electron_barrier_at_the_opposite_face_eV": 1.31, "k_mesh": [6, 6, 1], "largest_force_eV_per_angstrom": 0.111, "relaxation_settled": true, "thickest_mixed_layer_angstrom": 1.6, "contact_atoms": 22, "contact_atoms_over_3.6_angstrom_from_the_semiconductors": 9, "structure_from_the_learned_potential": {"lattice_angstrom": [[6.152, 0.0, 0.0], [3.076, 5.327, 0.0], [0.822, 1.954, 37.847]], "species": ["Pt", "Y", "Pt", "Pt", "Si", "Y", "Pt", "Pt", "Si", "Si", "Si", "Si", "C", "C", "C", "C", "Si", "Si", "Si", "Si", "C", "C", "C", "C", "Si", "Si", "Si", "Si", "C", "C", "C", "C", "Si", "Si", "Si", "Si", "C", "C", "C", "C", "Si", "Si", "Si", "Si", "C", "C", "C", "C", "Si", "Si", "Si", "Si", "C", "C", "C", "C", "Si", "Si", "Si", "Si", "C", "C", "C", "C", "Si", "Si", "Si", "Si", "C", "C", "C", "C", "Si", "Si", "Si", "Si", "C", "C", "C", "C", "Si", "Si", "Si", "Si", "Pt", "Pt", "Pt", "Pt", "Pt", "Pt", "Y", "Pt", "Y", "Pt", "Pt", "Pt", "Y", "Pt", "Pt"], "cartesian_positions_angstrom": [[2.102, 1.474, -15.468], [6.898, 4.256, -15.087], [3.819, 4.427, -15.153], [5.515, 1.51, -15.164], [3.684, 2.405, -14.016], [1.238, 0.895, -12.916], [2.264, 3.685, -12.602], [4.418, 0.939, -12.355], [7.716, 2.776, -10.482], [3.16, 0.051, -10.422], [4.605, 2.562, -10.407], [9.138, 5.298, -10.389], [1.528, 0.925, -9.943], [6.133, 3.571, -9.85], [3.11, 3.532, -9.735], [4.627, 0.868, -9.588], [1.534, 0.902, -7.935], [6.149, 3.557, -7.91], [3.082, 3.545, -7.854], [4.614, 0.881, -7.771], [4.619, 4.456, -7.284], [6.167, 1.789, -7.261], [3.059, 1.773, -7.245], [7.687, 4.418, -7.241], [3.066, 1.776, -5.346], [4.617, 4.448, -5.364], [6.161, 1.784, -5.354], [7.687, 4.431, -5.346], [4.615, 0.889, -4.733], [6.147, 3.555, -4.723], [1.535, 0.888, -4.72], [3.08, 3.554, -4.727], [4.614, 0.888, -2.832], [6.152, 3.552, -2.832], [1.538, 0.888, -2.832], [3.076, 3.552, -2.832], [0.0, 0.0, -2.209], [7.69, 2.664, -2.209], [6.152, 5.327, -2.209], [4.614, 2.664, -2.209], [0.0, 0.0, -0.315], [7.69, 2.664, -0.315], [6.152, 5.327, -0.315], [4.614, 2.664, -0.315], [4.614, 0.888, 0.315], [6.152, 3.552, 0.315], [1.538, 0.888, 0.315], [3.076, 3.552, 0.315], [4.614, 0.888, 2.203], [6.152, 3.552, 2.203], [1.538, 0.888, 2.203], [3.076, 3.552, 2.203], [3.076, 1.776, 2.826], [4.614, 4.44, 2.826], [6.152, 1.776, 2.826], [7.69, 4.44, 2.826], [3.075, 1.776, 4.719], [4.614, 4.439, 4.722], [6.152, 1.776, 4.719], [7.689, 4.438, 4.719], [4.613, 0.887, 5.349], [6.152, 3.55, 5.357], [1.537, 0.889, 5.357], [3.074, 3.55, 5.357], [4.614, 0.886, 7.228], [1.538, 0.89, 7.242], [3.072, 3.548, 7.243], [6.155, 3.547, 7.242], [4.614, 2.656, 7.864], [3.08, -0.0, 7.863], [6.147, -0.0, 7.864], [1.538, 2.662, 7.892], [3.077, -0.003, 9.748], [4.614, 2.658, 9.75], [-0.001, -0.003, 9.75], [1.539, 2.661, 9.797], [1.538, 0.871, 10.386], [6.14, 3.554, 10.387], [3.088, 3.554, 10.389], [4.613, 0.883, 10.415], [1.539, 0.581, 12.246], [5.891, 3.705, 12.245], [3.342, 3.705, 12.248], [4.614, 0.882, 12.29], [2.971, 1.836, 13.622], [6.256, 1.836, 13.619], [7.69, 4.312, 13.624], [6.02, 3.616, 15.775], [1.53, 0.736, 15.772], [3.189, 3.615, 15.788], [4.619, 0.886, 15.94], [3.102, 5.298, 18.122], [1.525, 2.649, 17.971], [6.1, 5.294, 18.076], [4.606, 2.688, 18.121], [3.126, 1.678, 20.311], [4.674, 4.45, 20.379], [6.136, 1.746, 20.358], [7.655, 4.517, 20.316]]}, "structure_relaxed_in_r2scan": {"lattice_angstrom": [[6.152, 0.0, 0.0], [3.076, 5.327, 0.0], [0.749, 1.77, 37.748]], "species": ["Pt", "Y", "Pt", "Pt", "Si", "Y", "Pt", "Pt", "Si", "Si", "Si", "Si", "C", "C", "C", "C", "Si", "Si", "Si", "Si", "C", "C", "C", "C", "Si", "Si", "Si", "Si", "C", "C", "C", "C", "Si", "Si", "Si", "Si", "C", "C", "C", "C", "Si", "Si", "Si", "Si", "C", "C", "C", "C", "Si", "Si", "Si", "Si", "C", "C", "C", "C", "Si", "Si", "Si", "Si", "C", "C", "C", "C", "Si", "Si", "Si", "Si", "C", "C", "C", "C", "Si", "Si", "Si", "Si", "C", "C", "C", "C", "Si", "Si", "Si", "Si", "Pt", "Pt", "Pt", "Pt", "Pt", "Pt", "Y", "Pt", "Y", "Pt", "Pt", "Pt", "Y", "Pt", "Pt"], "cartesian_positions_angstrom": [[2.206, 1.7, -15.312], [6.958, 4.446, -15.043], [3.891, 4.624, -15.139], [5.589, 1.703, -15.146], [3.85, 2.653, -13.937], [1.228, 0.974, -12.826], [2.34, 3.844, -12.563], [4.362, 1.06, -12.359], [7.698, 2.747, -10.47], [3.112, 0.013, -10.446], [4.6, 2.522, -10.392], [9.136, 5.212, -10.392], [1.496, 0.884, -9.93], [6.114, 3.539, -9.84], [3.107, 3.469, -9.708], [4.614, 0.806, -9.622], [1.519, 0.876, -7.939], [6.134, 3.535, -7.912], [3.078, 3.511, -7.848], [4.608, 0.844, -7.797], [4.608, 4.434, -7.269], [6.15, 1.764, -7.258], [3.055, 1.737, -7.241], [7.68, 4.39, -7.234], [3.062, 1.757, -5.35], [4.612, 4.435, -5.362], [6.155, 1.768, -5.358], [7.683, 4.414, -5.347], [4.612, 0.875, -4.729], [6.143, 3.541, -4.72], [1.531, 0.877, -4.716], [3.077, 3.538, -4.724], [4.614, 0.888, -2.832], [6.152, 3.552, -2.832], [1.538, 0.888, -2.832], [3.076, 3.552, -2.832], [0.0, 0.0, -2.209], [7.69, 2.664, -2.209], [6.152, 5.327, -2.209], [4.614, 2.664, -2.209], [0.0, 0.0, -0.315], [7.69, 2.664, -0.315], [6.152, 5.327, -0.315], [4.614, 2.664, -0.315], [4.614, 0.888, 0.315], [6.152, 3.552, 0.315], [1.538, 0.888, 0.315], [3.076, 3.552, 0.315], [4.614, 0.888, 2.203], [6.152, 3.552, 2.203], [1.538, 0.888, 2.203], [3.076, 3.552, 2.203], [3.076, 1.776, 2.826], [4.614, 4.44, 2.826], [6.152, 1.776, 2.826], [7.69, 4.44, 2.826], [3.075, 1.776, 4.719], [4.614, 4.439, 4.723], [6.152, 1.776, 4.718], [7.689, 4.438, 4.719], [4.614, 0.888, 5.346], [6.153, 3.55, 5.355], [1.538, 0.89, 5.355], [3.074, 3.55, 5.356], [4.613, 0.888, 7.227], [1.538, 0.892, 7.244], [3.071, 3.549, 7.244], [6.156, 3.549, 7.244], [4.613, 2.658, 7.858], [3.08, 0.002, 7.857], [6.147, 0.002, 7.858], [1.538, 2.663, 7.891], [3.081, 0.003, 9.745], [4.614, 2.658, 9.747], [-0.005, 0.003, 9.746], [1.538, 2.664, 9.805], [1.538, 0.872, 10.379], [6.138, 3.56, 10.379], [3.09, 3.56, 10.38], [4.614, 0.888, 10.416], [1.543, 0.612, 12.249], [5.914, 3.695, 12.249], [3.314, 3.688, 12.25], [4.614, 0.888, 12.314], [2.977, 1.836, 13.643], [6.253, 1.835, 13.636], [7.693, 4.323, 13.644], [6.041, 3.618, 15.794], [1.533, 0.761, 15.792], [3.197, 3.626, 15.798], [4.622, 0.893, 15.943], [3.105, 5.312, 18.112], [1.539, 2.669, 17.98], [6.122, 5.324, 18.086], [4.61, 2.693, 18.108], [3.142, 1.711, 20.328], [4.667, 4.454, 20.335], [6.114, 1.748, 20.341], [7.672, 4.538, 20.322]]}}], "notes_on_the_results": {"notes": ["in its cell the two crystals have mixed, so the interface isn't abrupt: the barrier there is that of the mixed layer found, and not of the contact's own crystal and face, and the interface energy includes the heat of that reaction, as far as this thin cell and short search let it go", "the search could add or remove atoms at the chemical potentials given, as if from a reservoir, and the interface energy includes what that gained; had the two crystals been their only source, with pure elements left over, the same cells would give 1.74 J/m², or less if those elements reacted in turn"]}, "run_times": ["structure search with the learned potential PET-MAD (99 atoms): 362 s on 16 vCPUs (AMD EPYC).", "r²SCAN relaxation in our DFT code (99 atoms): 141 s on 16 vCPUs (AMD EPYC).", "r²SCAN single point in our DFT code (99 atoms): 230 s on 16 vCPUs (AMD EPYC)."]}